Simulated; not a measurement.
{"formula": "YPd2Al2", "space_group": "I4/mmm", "property": "electric field gradients and quadrupole couplings", "method": {"name": "r²SCAN", "program": "our DFT code", "known_error": "In our tests on 74 crystals, 83 quadrupole couplings of various elements lay typically 10% from the measured ones, and within 25% four times in five, though small ones can be far off."}, "notes": ["The gradients are for atoms at rest. Vzz is the tensor's principal value of largest size. A coupling is the size of eQVzz/h, for the isotope's tabulated quadrupole moment Q (Stone, IAEA, INDC(NDS)-0833, 2021).", "The gradient at Pd is what is left of large parts that cancel. In our repeats of gradients over 0.3 × 10²¹ V/m² that passed our other checks, our DFT code's and VASP's sizes differed by over a quarter at 3 of 36 sites of Pd and 12 of 55 of Pt."], "caution": "Some of these results are doubtful; see the notes after them.", "values": {"sites": {"Y": {"Vzz_1e21_V_per_m2": 6.64, "asymmetry": 0.0}, "Pd": {"Vzz_1e21_V_per_m2": -2.7, "asymmetry": 0.0, "isotope": "105Pd", "quadrupole_coupling_size_MHz": 43.1, "highest_NQR_line_MHz": 12.9}, "Al": {"Vzz_1e21_V_per_m2": -0.75, "asymmetry": 0.0, "Vzz_axis": "along c", "isotope": "27Al", "quadrupole_coupling_size_MHz": 2.65, "highest_NQR_line_MHz": 0.795}}}, "structure": {"cell": {"a": 4.064, "c": 11.216}, "sites": [["Y", "2a", 0, 0, 0], ["Pd", "4e", 0, 0, 0.3811], ["Al", "4d", 0, 0.5, 0.25]], "relaxed_in": "r²SCAN", "starting_structure": "a calculated one from the Open Quantum Materials Database"}, "ground_state": {"method": "r²SCAN", "program": "our DFT code", "energy_above_hull_meV_per_atom": 62, "magnetic_order": "none"}, "notes_on_the_results": {"notes": ["By Löwdin's projections, Al's p orbital along the axis of Vzz holds 0.88 electrons, and the two across it 0.71 each on average. These counts move charge from anions to cations, so they compare only between sites with like neighbours, and to about 0.03 electron. In our tests an imbalance of under 0.2 electron followed the gradient poorly.", "At Y and Pd, a coarser mesh of k-points may change the gradient by up to a quarter, or by 0.04 × 10²¹ V/m² where it is small.", "The remaining notes are on the crystal's structure and ground state.", "Another structure of this formula, one built by analogy in space group P4/nmm, lies 29 meV per atom below the crystal."]}, "run_times": {"this_property": ["Our DFT code, r²SCAN single point with electric field gradients, 2 runs (5 atoms): 16 s (2,048 k-points) and 24 s (4,000 k-points) on 4 vCPUs (Intel Xeon).", "Our DFT code, r²SCAN single point (5 atoms, 864 k-points): 10 s on 4 vCPUs (Intel Xeon).", "Together these used 3.3 vCPU-minutes."]}}